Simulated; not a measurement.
{"formula": "CaCd3Br8", "space_group": "R-3m", "property": "one free layer's structure and bands, and the energy to peel it off the crystal", "method": {"name": "r²SCAN+rVV10, with HSE06 for the gap that is marked so", "program": "dft", "known_error": "In our tests its exfoliation energies lay within the wide scatter of measurements for three crystals and 35% under the one measurement for a fourth, the gaps of 11 monolayers were on average a fifth narrower than tunnelling spectra give on a substrate (which itself narrows them), and the ionisation energies of three dichalcogenides were within 0.15 eV of the usual values on a substrate, so that with the narrow gaps their affinities came out 0.4 to 0.6 eV too large, while wide-gap BN's ionisation energy was 1.5 eV too small. Those tests were all without HSE06."}, "notes": ["The layer's values leave out spin–orbit coupling.", "The shortest contact between the crystal's layers is Br–Br.", "The layer was relaxed with about 14 Å of vacuum between its images, keeping its symmetry, and wasn't tested for distortions or unstable vibrations. Its cell is converged to about 0.3% by its stress, with any steps made between relaxations in fixed cells.", "The space group and the ground state are the bulk crystal's, as are the sizes of the errors in the later notes, though their warnings about the method hold for the layer too.", "The remaining notes are on the crystal's structure and ground state.", "The gap of a halide in r²SCAN+rVV10 is typically 25 to 35% too narrow, by our tests."], "caution": "Some of these results are doubtful; see the notes after them.", "structure": {"free_layer": {"layer_group_in_its_standard_setting": "p-3m1", "cell": {"a": 8.065, "b": 8.065, "gamma": 120.0}, "columns": ["element", "x", "y", "height_Å"], "atoms": [["Ca", 0.0, 0.0, 0.0], ["Cd", 0.0, 0.5, 0.0], ["Cd", 0.5, 0.0, 0.0], ["Cd", 0.5, 0.5, 0.0], ["Br", 0.3433, 0.1716, -1.587], ["Br", 0.8284, 0.1716, -1.587], ["Br", 0.8284, 0.6567, -1.587], ["Br", 0.3333, 0.6667, -1.55], ["Br", 0.6667, 0.3333, 1.55], ["Br", 0.1716, 0.3433, 1.587], ["Br", 0.1716, 0.8284, 1.587], ["Br", 0.6567, 0.8284, 1.587]], "relaxed_in": "r²SCAN+rVV10"}, "bulk_crystal": {"cell": {"a": 8.065, "c": 18.927}, "sites": [["Ca", "3a", 0, 0, 0], ["Cd", "9e", 0.5, 0, 0], ["Br", "6c", 0, 0, 0.2512], ["Br", "18h", 0.1617, 0.8383, 0.5832]], "relaxed_in": "r²SCAN+rVV10", "starting_structure": "a calculated one from the Alexandria database"}}, "values": {"exfoliation_energy_meV_per_Å2": 11.7, "exfoliation_energy_meV_per_atom": 55, "layer_band_gap_eV": 4.03, "layer_gap_is_direct": null, "layer_least_direct_gap_eV": 4.05, "layer_least_direct_gap_at": "Γ", "layer_band_gap_hse06_eV": 4.63, "layer_ionisation_energy_eV": 7.71, "layer_electron_affinity_eV": 3.68, "layer_magnetic_order": "none", "layer_thickness_between_outermost_nuclei_Å": 3.17, "layer_strain_when_freed_percent": 0.0, "layer_spacing_in_the_crystal_Å": 6.31, "shortest_contact_between_layers_Å": 3.87}, "ground_state": {"method": "r²SCAN+rVV10", "program": "dft", "energy_above_hull_meV_per_atom": 9, "magnetic_order": "none"}, "notes_on_the_results": {"notes": ["The layer's gap comes out indirect, with its valence top at M and its conduction bottom at Γ, but by under 0.1 eV, too little for the method to settle.", "In HSE06, by the DFT code, at the same positions and without spin–orbit coupling, the layer's gap is 4.63 eV, direct or nearly so. The crystal's gap in HSE06 is 4.09 eV."]}, "run_times": {"this_property": ["r²SCAN+rVV10 single point, 8 runs (12 atoms): from 7 s to 20 s (both of those: 45 k-points) on 4 vCPUs, summing to 1.7 min.", "r²SCAN+rVV10 relaxation in a fixed cell, 2 runs (12 atoms, 9 k-points, cell with vacuum, 4 steps): 11 to 18 s each on 4 vCPUs.", "r²SCAN+rVV10 single point with band energies, 2 runs (12 atoms, 9 k-points, cell with vacuum): 16 s (bands at 44 k-points) and 30 s (bands at 49 k-points) on 16 vCPUs.", "HSE06 single point with band energies (12 atoms, 9 k-points, bands at 1 k-point, cell with vacuum): 16 s on 32 vCPUs (Intel Xeon).", "HSE06 single point with band energies (12 atoms, 16 k-points, bands at 2 k-points): 11 s on 16 vCPUs (AMD EPYC).", "Together these used 33 vCPU-minutes."]}}